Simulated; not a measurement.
{"formula": "Sc6GaTe5", "space_group": "C2/m", "property": "plasma frequency and Fermi velocity", "method": {"name": "r²SCAN+rVV10", "program": "The DFT code and BoltzTraP2 26.3.1", "known_error": "In our tests on 28 metals, its plasma frequencies missed the measured ones by 13% in the median and were mostly too high, most of all in the magnets Fe and FeSn, at 1.7 and 2.6 times the measured."}, "notes": ["BoltzTraP2 interpolated the bands from 1550 irreducible k-points. The sums over the Fermi surface are at 300 K, without spin–orbit coupling. The plasma frequency is Drude's, unscreened. All electrons are taken to have one mean free path λ, which isn't calculated. Correlations that make electrons heavier are left out."], "structure": {"cell": {"a": 7.14, "b": 12.329, "c": 7.126, "beta": 109.52}, "sites": [["Sc", "4i", 0.2237, 0, 0.763], ["Sc", "8j", 0.2288, 0.1528, 0.2308], ["Ga", "2a", 0, 0, 0], ["Te", "2d", 0, 0.5, 0.5], ["Te", "4g", 0, 0.3353, 0], ["Te", "4h", 0, 0.175, 0.5]], "relaxed_in": "r²SCAN+rVV10", "starting_structure": "a calculated one from the Alexandria database"}, "values": {"plasma_frequency_eV": 3.34, "rms_fermi_velocity_1e5_m_per_s": 4.4, "resistivity_times_mean_free_path_1e-16_ohm_m2": 20.1, "lowest_plasma_frequency_eV": 3.18, "highest_plasma_frequency_eV": 3.41, "resistivity_times_mean_free_path_along_best_axis_1e-16_ohm_m2": 18.8, "resistivity_times_mean_free_path_along_worst_axis_1e-16_ohm_m2": 22.5}, "ground_state": {"method": "r²SCAN+rVV10", "program": "dft", "energy_above_hull_meV_per_atom": 20, "magnetic_order": "none"}, "notes_on_the_results": {"notes": ["The plasma frequency is 3.18 eV at 7° from [10−1] and 3.41 across that direction, with a root mean square of 3.34. On their own k-mesh, these sums have 0.54 states per eV and atom at the Fermi level.", "The resistivity times λ is 18.8 × 10⁻¹⁶ Ω m² along b, 19.4 at 10° from [101] and 22.5 at 10° from [10−1], with a harmonic mean of 20.1."]}, "run_times": {"this_property": ["r²SCAN+rVV10 single point with band energies, 7 runs (12 atoms, 180 k-points): from 15 s (bands at 84 k-points) to 71 s (bands at 1,550 k-points) on 16 vCPUs (AMD EPYC), summing to 3.7 min.", "BoltzTraP2, band interpolation and Boltzmann transport, 4 runs (12 atoms, 5 bands): from 2 s (84 irreducible k-points) to 10 s (1,550 irreducible k-points) on 4 vCPUs (AMD EPYC), summing to 18 s.", "Together these used 61 vCPU-minutes."]}}